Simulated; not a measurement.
{"formula": "Mg4Ni2GaAl", "space_group": "P-6m2", "property": "Bader charges", "method": {"name": "r²SCAN, with Bader's analysis of the density", "program": "our DFT code", "known_error": "In our tests on over 100 crystals, our DFT code's and VASP's mean charges of an element differed by 0.01 e in the median, and by about 0.3 e at most, in perchlorates, where our DFT code's match a calculation with all the electrons."}, "notes": ["Sites are numbered by element in the order of the structure's list, and are given only where an element's atoms differ by 0.05 e or more.", "A Bader charge is not an oxidation state: in a salt it's usually smaller, and in an alloy it also counts how the atoms share the space.", "Our own script averages the atoms' charges, and gives any maximum of the density on a bond between two like atoms of a non-metal or metalloid to those atoms.", "Electrons between the atoms, as in an electride, count as an atom's unless the density has a maximum there."], "values": {"mean_charges_e": {"Mg": 1.48, "Ni": -2.88, "Ga": -0.77, "Al": 0.61}, "charges_of_unlike_sites_e": {"Ni1": -2.17, "Ni2": -3.59}, "mean_basin_volumes_Å3": {"Mg": 6.9, "Ni": 32.7, "Ga": 23.4, "Al": 16.2}}, "structure": {"cell": {"a": 4.227, "c": 8.558}, "sites": [["Mg", "2g", 0, 0, 0.3337], ["Mg", "2h", "1/3", "2/3", 0.1662], ["Ni", "1a", 0, 0, 0], ["Ni", "1d", "1/3", "2/3", 0.5], ["Ga", "1e", "2/3", "1/3", 0], ["Al", "1f", "2/3", "1/3", 0.5]], "relaxed_in": "r²SCAN", "starting_structure": "a calculated one from the Open Quantum Materials Database"}, "ground_state": {"method": "r²SCAN", "program": "our DFT code", "energy_above_hull_meV_per_atom": 74, "magnetic_order": "none"}, "run_times": {"this_property": ["Our DFT code, r²SCAN single point with Bader charges (8 atoms, 864 k-points): 42 s on 4 vCPUs (Intel Xeon)."]}}